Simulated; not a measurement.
{"formula": "RbNpSbO6", "space_group": "Imma", "property": "effective masses", "method": {"name": "r²SCAN without spin–orbit coupling or phonons, as the bare bands' conductivity masses, averaged over each edge's carriers at 300 K", "program": "The DFT code and BoltzTraP2 26.3.1"}, "notes": ["A carrier's mass is the harmonic mean over directions.", "The distance to the next band is the least at one k-point, among the states within 0.1 eV of the edge.", "The moments are held in their order, which a real crystal may have lost at 300 K. Another order, even of nearly the same energy, can halve or double a heavy mass.", "Values are capped at 50 mₑ. A heavier mass is only rough, and the interpolation's noise can make it far too light.", "In reality an actinide's 5f bands are much changed by spin–orbit coupling and by correlation, which are left out, so the figures for any edge that is made of them are only a rough guide.", "Coordinates of k are in the reciprocal axes of the conventional cell.", "The remaining notes are on the crystal's structure and ground state.", "A partly filled 5f shell has several states in r²SCAN, and a calculation can end in one that is up to 0.1 eV per atom above the lowest, with another gap and another ranking of the magnetic orders.", "The ground state's moments on neptunium are the spins alone, without the orbital moments that spin–orbit coupling brings. The real moments on neptunium, and their order, may be quite different, or they may vanish.", "r²SCAN puts the filled 5f levels of neptunium too high and the empty ones too low, so the real gap may be much wider than r²SCAN's, as it was by 1.5 to 2 eV in our tests of three dioxides.", "With spin–orbit coupling a gap in r²SCAN is usually too narrow, so it needn't be nearer the real one than the gap without.", "r²SCAN can choose the wrong magnetic order, or give one to a crystal that really has none."], "caution": "Some of these results are doubtful; see the notes after them.", "structure": {"cell": {"a": 7.286, "b": 7.805, "c": 10.691}, "sites": [["Rb", "4e", 0, 0.25, 0.6007], ["Np", "4a", 0, 0, 0], ["Sb", "4c", 0.25, 0.25, 0.25], ["O", "4e", 0, 0.25, 0.3165], ["O", "4e", 0, 0.25, 0.93], ["O", "16j", 0.198, 0.068, 0.1248]], "relaxed_in": "r²SCAN", "starting_structure": "a calculated one from the Alexandria database"}, "values": {"electron_mass_mₑ": 1.0, "electron_masses_by_direction_mₑ": {"along a": 0.96, "along b": 0.98, "along c": 1.1}, "electron_density_of_states_mass_mₑ": 1.0, "effective_density_of_conduction_states_at_300_K_per_cm3": 2.5e+19, "conduction_bottom_at": "zone-boundary point k = (0, 0, 1)", "distance_to_the_next_conduction_band_of_its_spin_eV": 0.25, "hole_mass_mₑ": "over 50", "hole_masses_by_direction_mₑ": {"along a": "over 50", "along c": "over 50", "along b": "over 50"}, "hole_density_of_states_mass_mₑ": 40, "effective_density_of_valence_states_at_300_K_per_cm3": 6.3e+21, "valence_top_at": "zone-boundary point k = (0, 0.5, 0.5)", "distance_to_the_next_valence_band_of_its_spin_eV": 0.2}, "ground_state": {"method": "r²SCAN", "program": "dft", "energy_above_hull_meV_per_atom": 0, "magnetic_order": "antiferromagnetic"}, "notes_on_the_results": {"notes": ["The valence band comes within 0.02 eV of its top at the zone-boundary point k = (0, 0, 1) too.", "Holes, whose edge lies at the zone-boundary point k = (0, 0.5, 0.5): 10000 mₑ along a, 13000 along c and 14000 along b, with a harmonic mean of 12000. Their band comes within 0.02 eV of that edge at the zone-boundary point k = (0, 0, 1), where the gap counts as direct. Their density-of-states mass, with all bands and valleys, is 39.7 mₑ. At the edge's own wavevector, the next band of its spin lies 0.36 eV lower. Among the states within 0.1 eV of the edge, that vertical distance falls to about 0.20 eV.", "The gap of these bands, 1.71 eV, is well under HSE06's, 2.96, so their edges may be other states than the real ones, or have other shapes."], "on_the_method": {"known_error": "We have no test on magnets or on bands as narrow as its holes', whose masses depend strongly on the functional, and whose real carriers often hop as small polarons."}}, "run_times": {"this_property": ["r²SCAN single point with band energies, 6 runs (18 atoms, 5×5×5 k-mesh, spin-polarised): from 39 s (bands at 57 k-points) to 70 s (bands at 320 k-points) on 16 vCPUs (AMD EPYC), summing to 5.3 min.", "BoltzTraP2, band interpolation and Boltzmann transport (18 atoms, 12 bands, 410 irreducible k-points): 8 s on 4 vCPUs (Intel Xeon).", "Together these used 86 vCPU-minutes."]}}